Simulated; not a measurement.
{"formula": "YCo2Zn10", "space_group": "Fmmm", "property": "plasma frequency and Fermi velocity", "method": {"name": "r²SCAN", "program": "The DFT code and BoltzTraP2 26.3.1", "known_error": "In our tests on 28 metals, its plasma frequencies missed the measured ones by 13% in the median and were mostly too high, most of all in the magnets Fe and FeSn, at 1.7 and 2.6 times the measured."}, "notes": ["BoltzTraP2 interpolated the bands from 1310 irreducible k-points. The sums over the Fermi surface are at 300 K, without spin–orbit coupling. The plasma frequency is Drude's, unscreened. All electrons are taken to have one mean free path λ, which isn't calculated. Correlations that make electrons heavier are left out.", "These are the figures of the magnetic order that is given, and can change much with that order.", "The remaining notes are on the crystal's structure and ground state.", "r²SCAN puts the magnetic metals Cr, Fe and Co too low in energy beside many of their compounds, so one that has been made can seem unstable, most of all where that element is among its competing phases.", "r²SCAN can give a metal moments that are too large, or that the real one lacks, and can choose the wrong order."], "values": {"plasma_frequency_eV": 4.14, "rms_fermi_velocity_1e5_m_per_s": 5.42, "resistivity_times_mean_free_path_1e-16_ohm_m2": 17.0, "lowest_plasma_frequency_eV": 3.95, "highest_plasma_frequency_eV": 4.34, "resistivity_times_mean_free_path_along_best_axis_1e-16_ohm_m2": 15.7, "resistivity_times_mean_free_path_along_worst_axis_1e-16_ohm_m2": 18.3, "spin_polarisation_of_current_percent": 41}, "structure": {"cell": {"a": 4.894, "b": 12.26, "c": 12.577}, "sites": [["Y", "4a", 0, 0, 0], ["Co", "8e", 0.25, 0.25, 0], ["Zn", "8d", 0.25, 0, 0.25], ["Zn", "16m", 0, 0.1128, 0.3922], ["Zn", "16m", 0, 0.1804, 0.1696]], "relaxed_in": "r²SCAN", "starting_structure": "a calculated one from the Alexandria database"}, "ground_state": {"method": "r²SCAN", "program": "dft", "energy_above_hull_meV_per_atom": 30, "magnetic_order": "ferromagnetic"}, "notes_on_the_results": {"notes": ["The plasma frequency is 4.34 eV along b, 4.10 along a and 3.95 along c, with a root mean square of 4.14.", "The resistivity times λ is 15.7 × 10⁻¹⁶ Ω m² along b, 17.4 along c and 18.3 along a, with a harmonic mean of 17.0.", "The mean plasma frequency is 3.47 eV for the majority spin and 2.25 eV for the minority spin, which add in squares. In these sums the two spins have 0.18 and 0.14 states per eV and atom, with root-mean-square velocities of 6.08 and 4.45 × 10⁵ m/s. With one relaxation time, the current's spin polarisation is 41%, in favour of the majority spin."]}, "run_times": {"this_property": ["r²SCAN single point with band energies, 8 runs (13 atoms, 480 k-points, spin-polarised): from 31 s (bands at 82 k-points) to 85 s (bands at 320 k-points) on 16 vCPUs (AMD EPYC), summing to 6.9 min.", "BoltzTraP2, band interpolation and Boltzmann transport, 4 runs (13 atoms, 12 bands): from 9 s (82 irreducible k-points) to 16 s (1,310 irreducible k-points) on 4 vCPUs (AMD EPYC), summing to 50 s.", "Together these used 1.9 vCPU-hours."]}}